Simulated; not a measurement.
{"formula": "ZnTe", "space_group": "F-43m", "property": "Seebeck coefficient against doping and temperature", "of": {"carriers": "electrons"}, "method": {"name": "Boltzmann equation at a constant relaxation time, on r²SCAN's bands with spin–orbit coupling and without rVV10", "program": "The DFT code and BoltzTraP2 26.3.1", "known_error": "In our only tests with gaps over 1 eV in r²SCAN, on three oxides and TiCoSb, whose gaps reach 2.2 eV, it fell short of all 14 measured coefficients, typically by a third."}, "notes": ["BoltzTraP2 interpolated the bands from 106 k-points that symmetry leaves distinct, and misses further points near the edges by about 1 meV.", "Each mass is that of one parabolic band with as many electrons and the same conductivity or Seebeck coefficient.", "While one sign of carrier conducts, the coefficient depends on how the relaxation time changes with energy, and not on its length. The second set of values has scattering in proportion to the density of states, which in doped crystals missed measurements by more, nearly always falling short, and sometimes had the wrong sign.", "Doping only moves the Fermi level in the static crystal's bands, which is crude at 10²¹ per cm³. Phonon drag and polarons are left out, and whether the crystal can be so doped or so heated isn't calculated.", "The remaining notes are on the crystal's structure and ground state.", "The gap in r²SCAN+rVV10 is typically 20 to 30% too narrow, by our tests.", "With spin–orbit coupling a gap in r²SCAN+rVV10 is usually too narrow, so it needn't be nearer the real one than the gap without."], "caution": "Some of these results are doubtful; see the notes after them.", "structure": {"cell": {"a": 6.082}, "sites": [["Zn", "4a", 0, 0, 0], ["Te", "4c", 0.25, 0.25, 0.25]], "relaxed_in": "r²SCAN+rVV10", "starting_structure": "a measured one from the Crystallography Open Database"}, "values": {"net_doping_per_cm3": [1e+18, 1e+19, 1e+20, 1e+21], "seebeck_coefficient_microvolt_per_K": {"300 K": [-220, -75, -78, null], "600 K": [-320, -156, -133, null], "900 K": [-430, -260, -187, null]}, "seebeck_coefficient_with_scattering_by_density_of_states_microvolt_per_K": {"300 K": [-170, -40, 52, null], "600 K": [-252, -83, 33, null], "900 K": [-313, -130, 2, null]}, "conductivity_over_relaxation_time_1e18_per_ohm_m_s": {"300 K": [0.23, 2.0, 14, null], "600 K": [0.21, 1.9, 13, null], "900 K": [0.18, 1.6, 13, null]}, "undoped_seebeck_coefficient_microvolt_per_K": {"900 K": -515}, "undoped_seebeck_coefficient_with_scattering_by_density_of_states_microvolt_per_K": {"900 K": -874}, "undoped_conductivity_over_relaxation_time_1e18_per_ohm_m_s": {"900 K": 0.0002}, "undoped_carriers_of_each_sign_per_cm3": {"900 K": 870000000000000.0}, "fermi_level_above_the_conduction_band_bottom_eV": {"300 K": [0.01, 0.13, 0.38, null], "600 K": [-0.05, 0.11, 0.35, null], "900 K": [-0.15, 0.05, 0.3, null]}, "conductivity_mass_in_electron_masses": {"300 K": [0.12, 0.14, 0.21, null], "600 K": [0.14, 0.15, 0.21, null], "900 K": [0.16, 0.17, 0.23, null]}, "seebeck_mass_in_electron_masses": {"300 K": [0.11, 0.12, 0.58, null], "600 K": [0.13, 0.15, 0.55, null], "900 K": [0.2, 0.25, 0.61, null]}, "highest_power_factor_over_relaxation_time_1e10_W_per_m_K2_s": {"300 K": 11, "600 K": 41, "900 K": 88}, "doping_at_that_power_factor_per_cm3": {"300 K": 3e+20, "600 K": 4e+20, "900 K": 5e+20}, "seebeck_coefficient_at_that_power_factor_microvolt_per_K": {"300 K": -61, "600 K": -98, "900 K": -132}, "with_a_coefficient_of_at_least_100_microvolt_per_K": {"highest_power_factor_over_relaxation_time_1e10_W_per_m_K2_s": {"300 K": 1.3, "600 K": 41}, "doping_at_that_power_factor_per_cm3": {"300 K": 3e+18, "600 K": 4e+20}, "seebeck_coefficient_at_that_power_factor_microvolt_per_K": {"300 K": -135, "600 K": -100}}, "gap_of_these_bands_eV": 1.6}, "ground_state": {"method": "r²SCAN+rVV10", "program": "dft", "energy_above_hull_meV_per_atom": 0, "magnetic_order": "none"}, "notes_on_the_results": {"notes": ["The bands have a gap of 1.60 eV, against a gap of 1.87 eV without spin–orbit coupling.", "Within 0.3 eV of their bottom, the conduction bands have minima at Γ (one valley).", "The undoped values hang on the gap, and the coefficient above all on the assumption that electrons and holes have the same relaxation time. At 900 K they hold only for a perfect crystal, since a real one's defects can outnumber so few carriers. At 900 K the coefficient can be tens of μV/K off, since the sums count no state over 18 kT from the Fermi level. At 300 and 600 K the gap is too wide for the sums to give them.", "A null Seebeck coefficient at one doping is where the Fermi level would lie over 0.5 eV beyond the gap, which wasn't calculated.", "The highest power factor is sought among the dopings of 10¹⁷ to 10²¹ per cm³ that give the coefficient the carriers' own sign, and leave the Fermi level within 0.5 eV of the gap. At 600 and 900 K it is still rising at one of those limits. At 300 and 600 K its coefficient is under 100 μV/K in size, so the carriers' own conduction of heat would leave a poor thermoelectric."]}, "run_times": {"this_property": ["r²SCAN single point, 2 runs (2 atoms): 2 s (6×6×6 k-mesh) and 2 s (9×9×9 k-mesh) on 4 vCPUs (Intel Xeon).", "r²SCAN single point with band energies, 2 runs (2 atoms, 6×6×6 k-mesh): 2 s (bands at 45 k-points) and 2 s (bands at 9 k-points) on 4 vCPUs (Intel Xeon).", "r²SCAN+SOC single point with band energies, 4 runs (2 atoms, 6×6×6 k-mesh): from 5 s (bands at 10 k-points) to 11 s (bands at 67 k-points) on 4 vCPUs, summing to 34 s.", "BoltzTraP2, band interpolation and Boltzmann transport (2 atoms, 10 bands, 106 irreducible k-points): 18 s on 4 vCPUs (AMD EPYC).", "BoltzTraP2, band interpolation and search for valleys (2 atoms, 10 bands, 106 irreducible k-points): 18 s on 4 vCPUs (AMD EPYC).", "Together these used 5.2 vCPU-minutes."]}}